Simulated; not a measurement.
{"formula": "Cs2NaInI6", "space_group": "Fm-3m", "property": "relaxed structure and formation energy", "method": {"name": "r²SCAN+rVV10", "program": "our DFT code"}, "notes": ["A learned potential took the relaxation's first steps, and DFT finished it. No distortion of lower symmetry was looked for, except any that an order of spins or orbitals brings, so the crystal may be unstable against one.", "The values with spin–orbit coupling rest on a further run, with no atom moved. All the others leave it out. In our tests on six compounds, our DFT code and VASP differed by 0.01 eV per atom on average in the coupling's effect on the formation energy.", "The hull is built from a list of measured and predicted phases of these elements, in the same method. Most of those were relaxed by a learned potential and then loosely by DFT, which in a few left the potential's cell as it was.", "The formation energy is relative to bcc Cs, bcc Na, fcc In and solid I₂.", "Our list of phases has no other structure of this formula, so none was compared.", "The relaxed crystal is itself among the listed phases, one from the Materials Project.", "The gap of a halide in r²SCAN+rVV10 is typically 25 to 35% too narrow, by our tests.", "With spin–orbit coupling a gap in r²SCAN+rVV10 is usually too narrow, so it needn't be nearer the real one than the gap without."], "values": {"formation_energy_eV_per_atom": -1.263, "energy_above_hull_meV_per_atom": 26, "cohesive_energy_eV_per_atom": 2.67, "band_gap_eV": 1.11, "gap_is_direct": true, "least_direct_gap_eV": 1.11, "density_g_per_cm3": 4.53, "volume_Å3_per_atom": 42.71, "magnetic_order": "none", "formation_energy_with_spin_orbit_eV_per_atom": -1.252, "band_gap_with_spin_orbit_eV": 0.92, "least_direct_gap_with_spin_orbit_eV": 0.92, "dimensions_of_bonding": 3, "is_polar": false, "nearest_neighbours_Å": {"In–I": 2.9, "Na–I": 3.07, "Cs–I": 4.23}, "neighbours": {"Cs": "12 I at 4.23 Å [CsI₁₂ cuboctahedron]", "Na": "6 I at 3.07 Å [NaI₆ octahedron]", "In": "6 I at 2.90 Å [InI₆ octahedron]", "I": "1 In at 2.90 Å, 1 Na at 3.07 Å and 4 Cs at 4.23 Å"}, "lowest_mixture_of_other_formulas": [{"formula": "CsInI4", "space_group": "P2_1/c", "share_of_atoms": 0.6, "formation_energy_eV_per_atom": -1.058, "structure_is_from": "the Materials Project"}, {"formula": "CsI", "space_group": "Pm-3m", "share_of_atoms": 0.2, "formation_energy_eV_per_atom": -1.802, "structure_is_from": "the Materials Project"}, {"formula": "NaI", "space_group": "Fm-3m", "share_of_atoms": 0.2, "formation_energy_eV_per_atom": -1.472, "structure_is_from": "the Materials Project"}], "energy_above_that_mixture_meV_per_atom": 26}, "structure": {"cell": {"a": 11.955}, "sites": [["Cs", "8c", 0.25, 0.25, 0.25], ["Na", "4a", 0, 0, 0], ["In", "4b", 0.5, 0.5, 0.5], ["I", "24e", 0.2572, 0, 0]], "relaxed_in": "r²SCAN+rVV10", "before_relaxation": {"source": "a calculated one from the Alexandria database", "space_group": "Fm-3m", "cell": {"a": 12.254}, "sites": [["Cs", "8c", 0.25, 0.25, 0.25], ["Na", "4a", 0, 0, 0], ["In", "4b", 0.5, 0.5, 0.5], ["I", "24e", 0.2592, 0, 0]]}}, "notes_on_the_results": {"notes": ["Through its 6 I, Na shares corners with 6 In. Through its 6 I, In shares corners with 6 Na. That count leaves out Cs.", "No moments survive from a start with parallel spins.", "The band gap is direct, at Γ."], "on_the_method": {"known_error": "On compounds with a large volume per atom in our tests, it missed measured formation enthalpies by 0.06 eV per atom and volumes by 1.7% on average. Its competing phases and elements may have used any of our builds. Put on one zero, their energies agreed within 0.13 meV per atom in nine of ten, but about one magnetic run in fifty ended in another state."}}, "run_times": {"relaxation_and_ground_state": ["The learned potential PET-MAD, first guess at the structure, which DFT may not use (10 atoms): 5 s on 4 vCPUs (AMD EPYC).", "Our DFT code, r²SCAN+rVV10 single point, 2 runs (10 atoms): 7 s (16 k-points) and 13 s (3×3×3 k-mesh, spin-polarised) on 4 vCPUs (Intel Xeon).", "Our DFT code, r²SCAN+rVV10 relaxation (10 atoms, 3×3×3 k-mesh, 5 steps): 13 s on 4 vCPUs (Intel Xeon).", "Our DFT code, r²SCAN+rVV10 relaxation (10 atoms, 5×5×5 k-mesh, 2 steps): 6 s on 16 vCPUs (Intel Xeon).", "Our DFT code, r²SCAN+rVV10 single point with band energies, 2 runs (10 atoms, 3×3×3 k-mesh): 8 s (bands at 2 k-points) and 25 s (bands at 22 k-points) on 4 vCPUs (Intel Xeon).", "Our DFT code, r²SCAN+rVV10+SOC single point with band energies, 2 runs (10 atoms, 16 k-points): 6 s (with a search for the band edges over many further k-points) and 12 s (bands at 6 k-points) on 16 vCPUs (Intel Xeon).", "Together these used 11 vCPU-minutes."]}}